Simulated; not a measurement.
{"formula": "Sc4ZnGaAl2", "space_group": "R-3m", "property": "plasma frequency and Fermi velocity", "method": {"name": "r²SCAN", "program": "The DFT code and BoltzTraP2 26.3.1", "known_error": "In our tests on 28 metals, its plasma frequencies missed the measured ones by 13% in the median and were mostly too high, most of all in the magnets Fe and FeSn, at 1.7 and 2.6 times the measured."}, "notes": ["BoltzTraP2 interpolated the bands from 144 irreducible k-points. The sums over the Fermi surface are at 300 K, without spin–orbit coupling. The plasma frequency is Drude's, unscreened. All electrons are taken to have one mean free path λ, which isn't calculated. Correlations that make electrons heavier are left out."], "structure": {"cell": {"a": 4.745, "c": 23.261}, "sites": [["Sc", "6c", 0, 0, 0.1249], ["Sc", "6c", 0, 0, 0.375], ["Zn", "3a", 0, 0, 0], ["Ga", "3b", 0, 0, 0.5], ["Al", "6c", 0, 0, 0.2518]], "relaxed_in": "r²SCAN", "starting_structure": "a calculated one from the Alexandria database"}, "values": {"plasma_frequency_eV": 3.55, "rms_fermi_velocity_1e5_m_per_s": 4.76, "resistivity_times_mean_free_path_1e-16_ohm_m2": 20.4, "lowest_plasma_frequency_eV": 3.41, "highest_plasma_frequency_eV": 3.62, "resistivity_times_mean_free_path_along_best_axis_1e-16_ohm_m2": 19.6, "resistivity_times_mean_free_path_along_worst_axis_1e-16_ohm_m2": 22.2}, "ground_state": {"method": "r²SCAN", "program": "dft", "energy_above_hull_meV_per_atom": 26, "magnetic_order": "none"}, "notes_on_the_results": {"notes": ["The plasma frequency is 3.62 eV in the ab plane and 3.41 along c, with a root mean square of 3.55. On their own k-mesh, these sums have 0.40 states per eV and atom at the Fermi level.", "The resistivity times λ is 19.6 × 10⁻¹⁶ Ω m² in the ab plane and 22.2 along c, with a harmonic mean of 20.4."]}, "run_times": {"this_property": ["r²SCAN single point with band energies, 2 runs (8 atoms, 338 k-points): 13 s (bands at 58 k-points) and 20 s (bands at 144 k-points) on 4 vCPUs (AMD EPYC).", "r²SCAN single point with band energies (8 atoms, 338 k-points, bands at 320 k-points): 11 s on 16 vCPUs (AMD EPYC).", "BoltzTraP2, band interpolation and Boltzmann transport, 2 runs (8 atoms, 6 bands): 4 s (58 irreducible k-points) and 5 s (144 irreducible k-points) on 4 vCPUs (AMD EPYC).", "Together these used 5.7 vCPU-minutes."]}}